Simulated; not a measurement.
{"material": "amorphous SiO₂/largely crystalline HfO₂ with an oxide layer of 75% In and 25% Ta", "family": "dipole layers between amorphous silica and largely crystalline hafnia", "design": {"dopant": "Ta", "codopant": "In", "share": 75}, "added_cations_1e14_per_cm2": {"In": 5.44, "Ta": 1.81}, "method": "Learned potentials made this structure. NEP89 quenched the two films, and PET-MAD relaxed them, and then, with every mass set to 25 u, melted the middle of the stack at 5000 K, held it at 3200 K for 4.5 ps, cooled it to 1400 K in 9 ps and then to 100 K, and relaxed it. r²SCAN at 500 eV (PAW, Γ point, dipole correction) then relaxed it for up to 12 steps, towards 0.12 eV/Å. Atoms tagged 0 stayed where the potentials put them, and those tagged 2 moved as one body. The undoped stacks' and crystalline oxides' values were calculated beforehand in the DFT code, with the same PAW files. A threshold shift is the vacuum step of a blank, which is the same stack with a layer of HfO₂, less this stack's.", "check_against_measurements": "This method missed its check: for six elements, differences between mean shifts were 0.32 V off, where 0.25 was allowed and predicting no change gives 0.44. That supports a large change's direction, and not its size. The other quantities are unchecked. No measured shift was compared for In.", "limits": "There is no silicon channel, gate metal or fixed charge, and the layer was put at the interface by hand. The potentials have no explicit long-range electrostatics. PET-MAD's energies favour large dipoles more than r²SCAN's do, so it probably exaggerates differences between layers. The slab's free faces can set its gap. The melt's height is fixed by an assumed volume for each oxide, which the added thickness mostly repeats.", "note": "This is one small glass. Its step scatters from glass to glass by 0.6 to 1.2 V, depending on the layer, so only the mean of many is a prediction. A state's shares are as the DFT code divides it among the atoms, and another division would give other shares.", "zero_of_the_shifts": "The blank only adds HfO₂ to HfO₂, which should shift nothing, yet its vacuum step lies 0.26 ± 0.05 V from that of the stack with no layer, for an unknown cause. So the zero of these shifts is unsure by about that much, and those from the blank were mostly more negative than the measured ones. This layer's mean shift is negative from the blank and positive from the stack with no layer, so the calculation doesn't show which way it moves a threshold.", "threshold_shift_of_all_cells_V": {"mean": -0.159, "standard_error": 0.066, "cells": 127, "mean_from_the_stack_with_no_layer": 0.106}, "r2SCAN": {"vacuum_step_hafnia_less_silica_eV": -1.046, "slab_gap_eV": 3.388, "highest_filled_state_shares": {"O": 0.96, "Si": 0.0, "Hf": 0.04, "In": 0.0, "Ta": 0.0}, "lowest_empty_state_shares": {"O": 0.53, "Si": 0.02, "Hf": 0.04, "In": 0.36, "Ta": 0.05}, "threshold_shift_V": -0.562, "largest_force_left_eV_per_angstrom": 0.1, "dopants": {"In": {"effective_coordination_number": 4.78, "oxygen_bond_angstrom": 2.131, "share_of_its_oxygens_on_Si": 0.14, "share_of_its_oxygens_on_Hf": 0.64}, "Ta": {"effective_coordination_number": 4.8, "oxygen_bond_angstrom": 1.933, "share_of_its_oxygens_on_Si": 0.09, "share_of_its_oxygens_on_Hf": 0.64}}, "Si_O_Si_bridges": 46, "oxygens_on_one_Si": 4, "O_O_bonds": 0}, "structure_from_the_learned_potentials": {"cell_angstrom": [10.5, 10.5, 29.0], "elements": "O O O Si O Si O Si O O O Si Si O Si O Si O O Si O O O Si Si O O O Si Si O Si O Si O Si O Si O Si O O Si O Si O O O O Si O O O O O O O O O O Si O Si O Si O O O O O Si O Hf Hf O Hf O O O O O O Hf O Hf Hf O Hf O Hf O O O O O Hf Hf Hf O O Hf O Hf O O O O Hf Hf O O O Hf O O O Hf O O Hf O O O Hf O O O O O O Hf O Hf O O O Hf O O Hf O O Hf O O O O In O In O In O In O O Ta O O Ta O O In O O In", "tags": "1110100110100011111010010000001110010101011001001011010100111100100011102221121221221211112211121112121211212121221211222122212121112122121212211111111111111111111111", "positions_angstrom": [[2.144, 5.502, 9.589], [4.444, 2.428, 12.213], [4.655, 0.391, 9.769], [3.048, 6.274, 8.371], [5.982, 6.19, 9.894], [3.704, 4.766, 5.906], [3.866, 1.414, 7.416], [5.274, 9.78, 10.776], [1.198, 9.323, 12.194], [5.513, 8.206, 5.291], [6.69, 4.983, 12.038], [8.765, 9.824, 6.224], [5.03, 0.634, 8.233], [2.208, 0.648, 5.467], [2.504, 8.746, 11.403], [6.46, 10.219, 11.812], [5.673, 7.404, 8.906], [9.002, 9.206, 12.44], [8.807, 1.738, 9.662], [8.962, 6.721, 6.415], [4.938, 6.541, 13.252], [8.94, 5.704, 7.694], [10.147, 10.12, 5.379], [3.412, 6.102, 12.822], [7.987, 1.631, 8.21], [7.657, 6.452, 5.444], [0.04, 3.918, 8.852], [5.44, 9.821, 7.341], [5.764, 9.775, 5.734], [8.961, 4.293, 8.491], [4.007, 9.332, 11.681], [7.408, 9.189, 12.688], [0.884, 1.052, 9.429], [3.611, 1.467, 5.816], [2.461, 5.691, 5.303], [6.498, 6.366, 12.9], [8.666, 0.412, 7.413], [10.287, 1.816, 10.415], [1.766, 6.825, 7.549], [0.976, 9.95, 9.111], [6.324, 6.992, 7.488], [7.982, 4.454, 9.778], [4.022, 3.446, 11.041], [6.371, 1.542, 8.283], [6.106, 6.777, 5.883], [10.119, 0.895, 11.735], [8.414, 3.063, 7.561], [5.112, 5.533, 5.48], [2.212, 9.124, 9.822], [1.471, 6.856, 5.94], [6.007, 8.724, 9.762], [10.199, 9.365, 10.0], [4.819, 0.511, 5.139], [3.624, 4.806, 11.87], [8.879, 8.308, 6.82], [5.38, 3.701, 10.136], [3.632, 4.993, 7.526], [3.628, 3.132, 5.493], [2.662, 7.21, 11.891], [0.488, 3.201, 11.006], [10.243, 9.79, 11.604], [6.986, 7.706, 12.182], [1.202, 9.896, 5.886], [1.726, 8.403, 5.406], [6.54, 4.779, 10.414], [1.096, 9.805, 7.49], [4.09, 7.516, 8.569], [7.354, 10.024, 5.407], [6.361, 0.458, 16.508], [2.793, 3.127, 10.013], [1.399, 4.022, 9.849], [10.402, 6.494, 5.673], [4.09, 9.342, 23.427], [9.347, 9.337, 23.439], [5.236, 0.589, 23.861], [2.935, 9.489, 19.749], [1.658, 4.107, 20.061], [0.31, 2.337, 22.042], [1.67, 7.613, 20.191], [5.562, 5.841, 22.042], [5.233, 4.092, 23.856], [1.436, 9.424, 18.342], [4.086, 5.838, 23.426], [8.092, 2.337, 21.856], [5.631, 0.641, 18.485], [1.428, 0.589, 22.324], [6.929, 4.076, 20.206], [0.395, 7.598, 18.465], [1.719, 4.138, 16.584], [8.352, 5.814, 19.697], [0.313, 9.339, 22.044], [8.088, 5.841, 21.855], [1.732, 0.611, 20.298], [9.463, 4.062, 19.92], [1.756, 6.006, 18.254], [1.422, 7.588, 22.32], [5.548, 3.982, 18.701], [2.953, 2.259, 19.778], [6.922, 7.413, 20.068], [2.796, 0.594, 23.8], [0.046, 0.562, 17.753], [10.49, 7.583, 23.854], [3.092, 5.898, 19.761], [5.232, 7.589, 23.858], [4.313, 2.387, 18.074], [6.954, 0.634, 20.15], [8.051, 0.589, 23.818], [5.571, 7.399, 18.164], [4.087, 2.338, 23.429], [3.927, 9.976, 17.841], [2.835, 5.836, 21.838], [9.412, 0.494, 19.535], [1.424, 4.087, 22.322], [2.841, 9.35, 21.839], [4.17, 4.018, 20.13], [5.568, 9.342, 22.047], [8.402, 2.32, 19.685], [6.747, 2.063, 14.32], [2.793, 4.09, 23.795], [9.344, 2.335, 23.439], [0.308, 5.836, 22.039], [9.462, 7.6, 19.965], [8.047, 7.59, 23.812], [6.678, 4.09, 22.338], [10.489, 4.086, 23.857], [6.932, 2.395, 18.195], [2.84, 2.337, 21.838], [1.561, 2.14, 18.264], [2.793, 7.591, 23.79], [9.634, 2.501, 17.928], [8.214, 9.249, 19.697], [7.02, 7.454, 16.518], [9.342, 5.835, 23.438], [6.605, 9.276, 18.395], [8.046, 4.088, 23.812], [8.096, 9.347, 21.856], [0.465, 4.116, 18.351], [10.494, 0.586, 23.859], [4.164, 7.74, 19.644], [6.682, 0.59, 22.342], [4.033, 2.039, 14.992], [5.567, 2.339, 22.048], [6.677, 7.59, 22.339], [8.411, 4.168, 16.02], [5.598, 4.615, 15.684], [7.043, 9.505, 14.237], [9.742, 5.847, 18.107], [7.835, 9.368, 16.29], [6.924, 5.549, 18.078], [2.663, 2.305, 16.409], [2.678, 5.706, 14.174], [7.851, 2.151, 16.117], [1.425, 7.864, 16.318], [5.19, 3.36, 13.906], [7.42, 6.128, 14.198], [1.639, 0.407, 16.284], [2.772, 9.267, 16.41], [9.372, 9.023, 17.842], [4.437, 5.596, 18.206], [7.181, 5.526, 15.982], [4.249, 0.621, 20.018], [9.165, 0.537, 16.227], [5.374, 0.414, 14.638], [3.738, 9.646, 14.896], [4.032, 7.631, 16.769], [2.613, 6.043, 16.186]]}, "structure_after_r2SCAN": {"cell_angstrom": [10.5, 10.5, 29.0], "elements": "O O O Si O Si O Si O O O Si Si O Si O Si O O Si O O O Si Si O O O Si Si O Si O Si O Si O Si O Si O O Si O Si O O O O Si O O O O O O O O O O Si O Si O Si O O O O O Si O Hf Hf O Hf O O O O O O Hf O Hf Hf O Hf O Hf O O O O O Hf Hf Hf O O Hf O Hf O O O O Hf Hf O O O Hf O O O Hf O O Hf O O O Hf O O O O O O Hf O Hf O O O Hf O O Hf O O Hf O O O O In O In O In O In O O Ta O O Ta O O In O O In", "tags": "1110100110100011111010010000001110010101011001001011010100111100100011102221121221221211112211121112121211212121221211222122212121112122121212211111111111111111111111", "positions_angstrom": [[2.117, 5.516, 9.579], [4.167, 2.262, 12.017], [4.663, 0.319, 9.757], [3.048, 6.274, 8.371], [5.89, 6.051, 9.834], [3.704, 4.766, 5.906], [3.866, 1.414, 7.416], [5.259, 9.691, 10.754], [1.171, 9.272, 12.201], [5.513, 8.206, 5.291], [6.648, 4.824, 11.977], [8.765, 9.824, 6.224], [5.03, 0.634, 8.233], [2.208, 0.648, 5.467], [2.478, 8.679, 11.422], [6.468, 10.052, 11.776], [5.661, 7.325, 8.907], [8.977, 9.191, 12.461], [8.828, 1.734, 9.658], [8.962, 6.721, 6.415], [4.945, 6.507, 13.13], [8.94, 5.704, 7.694], [10.147, 10.12, 5.379], [3.449, 5.971, 12.717], [7.987, 1.631, 8.21], [7.657, 6.452, 5.444], [0.04, 3.918, 8.852], [5.44, 9.821, 7.341], [5.764, 9.775, 5.734], [8.961, 4.293, 8.491], [3.992, 9.28, 11.693], [7.385, 8.971, 12.614], [0.897, 1.02, 9.438], [3.611, 1.467, 5.816], [2.461, 5.691, 5.303], [6.506, 6.189, 12.852], [8.666, 0.412, 7.413], [10.309, 1.798, 10.417], [1.766, 6.825, 7.549], [0.975, 9.92, 9.117], [6.324, 6.992, 7.488], [7.985, 4.435, 9.769], [3.988, 3.369, 10.872], [6.371, 1.542, 8.283], [6.106, 6.777, 5.883], [10.127, 0.877, 11.741], [8.414, 3.063, 7.561], [5.112, 5.533, 5.48], [2.194, 9.071, 9.839], [1.471, 6.856, 5.94], [6.011, 8.625, 9.773], [10.185, 9.356, 10.007], [4.819, 0.511, 5.139], [3.708, 4.779, 11.648], [8.879, 8.308, 6.82], [5.412, 3.527, 10.061], [3.632, 4.993, 7.526], [3.628, 3.132, 5.493], [2.634, 7.143, 11.911], [0.548, 3.176, 10.983], [10.221, 9.767, 11.616], [7.15, 7.453, 12.088], [1.202, 9.896, 5.886], [1.726, 8.403, 5.406], [6.508, 4.665, 10.368], [1.096, 9.805, 7.49], [4.09, 7.516, 8.569], [7.354, 10.024, 5.407], [5.909, -0.161, 16.364], [2.784, 3.126, 9.798], [1.401, 4.022, 9.797], [10.402, 6.494, 5.673], [3.602, 8.717, 23.236], [8.858, 8.712, 23.249], [4.748, -0.036, 23.67], [2.47, 8.874, 19.562], [1.177, 3.494, 19.855], [-0.178, 1.712, 21.852], [1.18, 6.977, 19.998], [5.074, 5.216, 21.852], [4.744, 3.467, 23.666], [0.982, 8.782, 18.14], [3.598, 5.214, 23.236], [7.604, 1.712, 21.666], [5.164, 0.037, 18.315], [0.939, -0.036, 22.134], [6.464, 3.456, 20.025], [-0.078, 6.978, 18.281], [1.272, 3.563, 16.324], [7.881, 5.199, 19.519], [-0.175, 8.714, 21.853], [7.6, 5.216, 21.665], [1.238, -0.001, 20.08], [9.002, 3.464, 19.72], [1.286, 5.386, 18.048], [0.934, 6.963, 22.13], [5.077, 3.366, 18.538], [2.477, 1.645, 19.586], [6.436, 6.768, 19.88], [2.308, -0.031, 23.609], [-0.386, -0.044, 17.593], [10.001, 6.958, 23.664], [2.608, 5.286, 19.575], [4.744, 6.964, 23.667], [3.846, 1.788, 17.881], [6.485, 0.05, 19.975], [7.562, -0.036, 23.627], [5.119, 6.788, 18.015], [3.599, 1.714, 23.238], [3.447, 9.39, 17.671], [2.347, 5.211, 21.647], [8.936, -0.12, 19.357], [0.936, 3.462, 22.131], [2.353, 8.725, 21.649], [3.695, 3.397, 19.953], [5.079, 8.717, 21.857], [7.931, 1.711, 19.512], [6.304, 1.523, 14.209], [2.305, 3.465, 23.605], [8.856, 1.71, 23.248], [-0.181, 5.211, 21.848], [8.982, 6.978, 19.779], [7.559, 6.965, 23.622], [6.19, 3.465, 22.148], [10.001, 3.461, 23.666], [6.474, 1.793, 18.011], [2.352, 1.712, 21.648], [1.101, 1.566, 18.047], [2.305, 6.966, 23.599], [9.171, 1.891, 17.76], [7.75, 8.646, 19.527], [6.569, 6.908, 16.46], [8.854, 5.21, 23.247], [6.114, 8.682, 18.289], [7.558, 3.463, 23.622], [7.608, 8.722, 21.666], [-0.014, 3.514, 18.145], [10.006, -0.039, 23.669], [3.676, 7.127, 19.477], [6.194, -0.035, 22.151], [3.596, 1.494, 14.782], [5.078, 1.714, 21.858], [6.189, 6.965, 22.148], [8.023, 3.577, 15.844], [5.276, 4.225, 15.379], [6.798, 9.075, 14.122], [9.253, 5.247, 17.892], [7.412, 8.787, 16.142], [6.473, 4.913, 17.889], [2.195, 1.703, 16.186], [2.736, 5.336, 13.998], [7.451, 1.567, 15.96], [0.989, 7.251, 16.089], [4.785, 2.89, 13.83], [7.344, 5.858, 14.194], [1.193, -0.195, 16.104], [2.333, 8.662, 16.221], [8.921, 8.419, 17.677], [3.98, 4.986, 18.038], [6.875, 5.006, 15.837], [3.77, 0.014, 19.843], [8.752, -0.051, 16.084], [4.966, -0.142, 14.484], [3.342, 9.069, 14.736], [3.564, 7.052, 16.637], [2.198, 5.455, 15.987]]}, "run_times": ["melt and quench of 2 cells with the learned potential PET-MAD, 64 runs (166 atoms): 2,047 to 6,101 s each on 4 vCPUs (AMD EPYC, Intel Xeon).", "r²SCAN relaxation, 128 runs (166 atoms): 127 to 1,337 s each on 16 vCPUs (AMD EPYC, Intel Xeon).", "HSE06 single point, 4 runs (166 atoms): 655 to 1,292 s each on 16 vCPUs (AMD EPYC, Intel Xeon)."]}